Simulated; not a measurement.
{"formula": "YbCd6", "space_group": "I23", "property": "relaxed structure and ground state", "method": {"name": "PBE", "program": "dft", "in_general": "The crystal is relaxed with density functional theory in a plane-wave PAW code, using PBE, a GGA functional, with spin. DFT starts from a learned potential's guess (PET-MAD or PET-OMat) where that lies near the starting structure, and from the starting structure too where the guess goes far. A few collinear magnetic orders are tried wherever a moment survives, and the relaxation keeps the starting symmetry unless such an order lowers it. All this is at 0 K, for perfectly ordered crystals, without zero-point energy, spin–orbit coupling, a Hubbard U or long-range dispersion forces.", "caveats": ["In the real crystal, the Cd₄ tetrahedron at the centre of each cluster takes several orientations at random. Here they all have the same idealised one, with corners on the threefold axes."]}, "notes": ["Yb's 4f electrons are in the valence. Functionals often place such levels poorly, and we haven't tested PBE on them."], "structure": {"cell": {"a": 15.815}, "sites": [["Yb", "24f", -0.0017, 0.1879, 0.3008], ["Cd", "24f", -0.0001, 0.2387, 0.0929], ["Cd", "8c", 0.4341, 0.4341, 0.4341], ["Cd", "24f", 0.2004, 0.1173, 0.3394], ["Cd", "8c", 0.1574, 0.1574, 0.1574], ["Cd", "24f", -0.0013, 0.4041, 0.3448], ["Cd", "12d", 0.4062, 0, 0], ["Cd", "8c", 0.8284, 0.8284, 0.8284], ["Cd", "24f", 0.7994, 0.8842, 0.655], ["Cd", "12e", 0.1887, 0, 0.5]], "relaxed_in": "PBE", "starting_structure": "one of 1971 from the Crystallography Open Database, in which we moved one misplaced Cd site", "before_relaxation": {"space_group": "I23", "cell": {"a": 15.638}, "sites": [["Yb", "24f", 0, 0.1879, 0.3014], ["Cd", "24f", 0, 0.2305, 0.0914], ["Cd", "8c", 0.43, 0.43, 0.43], ["Cd", "24f", 0.201, 0.114, 0.3434], ["Cd", "8c", 0.1645, 0.1645, 0.1645], ["Cd", "24f", 0, 0.4055, 0.3488], ["Cd", "12d", 0.4065, 0, 0], ["Cd", "8c", 0.8355, 0.8355, 0.8355], ["Cd", "24f", 0.799, 0.886, 0.6566], ["Cd", "12e", 0.1956, 0, 0.5]]}}, "values": {"volume_Å3_per_atom": 23.54, "density_g_per_cm3": 8.54, "formation_energy_eV_per_atom": -0.194, "band_gap_eV": 0.0, "magnetic_order": "none"}, "notes_on_the_results": {"notes": ["Relaxed YbCd₆: space group I23, 84 atoms in the primitive cell, 23.54 Å³ per atom, 8.54 g/cm³", "Neighbours: Yb has 16 Cd at 3.31 to 3.71 Å. Cd1, Cd7 and Cd8 have 7 Cd at 2.90 to 3.17 Å and 3 Yb at 3.31 to 3.47 Å. Cd2 has 7 Cd (1 at 2.90 and 6 at 2.95 Å). Cd3 has 7 Cd at 2.98 to 3.15 Å and 3 Yb (1 at 3.33 and 2 at 3.44 Å). Cd4 has 6 Cd (3 at 2.98 and 3 at 3.03 Å) and 3 Yb at 3.42 Å. Cd5 has 9 Cd at 2.86 to 3.25 Å and 3 Yb (1 at 3.49, 1 at 3.53 and 1 at 3.54 Å) [icosahedron]. Cd6 has 9 Cd at 2.97 to 3.33 Å and 2 Yb at 3.41 Å. Cd9 has 10 Cd at 2.86 to 3.33 Å and 2 Yb at 3.71 Å [icosahedron].", "DFT ends in this structure both from the starting structure and from a learned potential's guess.", "Formation energy: −0.194 eV per atom, from fcc Yb (space group Fm-3m) and hcp Cd (space group P6_3/mmc).", "Magnetism: no moments. No lower state came from starting with parallel spins.", "Band gap (PBE): none, so it is a metal. The density of states at the Fermi level, averaged over about 0.1 eV, is 0.52 per eV per atom."]}, "run_times": {"this_calculation": ["The learned potential PET-MAD, first guess at the structure, which DFT may not use (84 atoms): 17 s on 4 vCPUs (AMD EPYC).", "PBE single point, 5 runs (84 atoms): from 2.6 min (2×2×2 k-mesh, spin-polarised) to 9.7 min (3×3×3 k-mesh, spin-polarised, light settings) on 16 vCPUs (AMD EPYC), summing to 24 min.", "PBE relaxation, 2 runs (84 atoms): 4.0 min (2×2×2 k-mesh, 5 steps) and 19 min (3×3×3 k-mesh, 6 steps) on 16 vCPUs (AMD EPYC).", "PBE single point with band energies (84 atoms, 3×3×3 k-mesh, bands at 25 k-points): 18 min on 16 vCPUs (AMD EPYC).", "Together these used 17 vCPU-hours."]}}